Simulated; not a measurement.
{"formula": "Ba2SeS", "space_group": "I4_1/amd", "property": "band gap", "method": {"name": "HSE06, without phonons or spin–orbit coupling, but for the values that name the coupling", "program": "dft", "known_error": "In our tests on 150 semiconductors to which it gave 1 to 4 eV, HSE06 missed the measured gap by 0.3 eV on average, and was up to about 1 eV too narrow in ionic ones."}, "notes": ["In our tests on 16 gaps under 4 eV, HSE06 with the coupling was 0.2 eV narrower than measured on average, and it can be 1 eV narrower in an ionic crystal."], "values": {"band_gap_eV": 2.92, "gap_type": "direct", "valence_top_at": "Γ", "conduction_bottom_at": "Γ", "least_direct_gap_eV": 2.92, "band_gap_with_spin_orbit_eV": 2.82}, "structure": {"origin_choice": 2, "cell": {"a": 6.506, "c": 12.989}, "sites": [["Ba", "8e", 0, 0.25, 0.1301], ["Se", "4a", 0, 0.75, 0.125], ["S", "4b", 0, 0.25, 0.375]], "relaxed_in": "r²SCAN+rVV10", "starting_structure": "a calculated one from the Alexandria database"}, "ground_state": {"method": "r²SCAN+rVV10", "program": "dft", "energy_above_hull_meV_per_atom": 7, "band_gap_eV": 2.37, "magnetic_order": "none"}, "notes_on_the_results": {"notes": ["The gap with spin–orbit coupling is HSE06's, less the 0.10 eV that the coupling takes from the gap in r²SCAN on this structure."]}, "run_times": {"this_property": ["HSE06 single point with band energies (8 atoms, 32 k-points, bands at 1 k-point): 12 s on 16 vCPUs (AMD EPYC).", "r²SCAN single point, 2 runs (8 atoms): 6 s (32 k-points) and 10 s (147 k-points) on 4 vCPUs (AMD EPYC).", "r²SCAN single point with band energies, 2 runs (8 atoms, 32 k-points): 7 s (bands at 6 k-points) and 12 s (bands at 39 k-points) on 4 vCPUs (AMD EPYC).", "r²SCAN+SOC single point with band energies (8 atoms, 32 k-points, with a search for the band edges over many further k-points): 11 s on 16 vCPUs (AMD EPYC).", "Together these used 8.5 vCPU-minutes.", "Of these, the runs added for a study of the band edges with spin–orbit coupling (methods run: r²SCAN, r²SCAN+SOC) used 5.3 vCPU-minutes.", "A calculation may also rest on runs that weren't added for it."]}}